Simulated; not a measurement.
{"formula": "SrZn2Al4", "space_group": "Cmmm", "property": "orbital make-up of the electronic states", "method": {"name": "r²SCAN, with Löwdin's projections of the states", "program": "our DFT code", "known_error": "In our tests on 61 crystals, our DFT code and VASP agreed within 0.05 eV on a centre and 1 point on a share nine times in ten, but another choice of orbitals often changes a share by 10 to 60% of itself, and typically moves a centre by 0.1 eV, or by 0.3 for an early metal's d and 0.7 for a metal's p."}, "notes": ["Our DFT code projects the states on free atoms' orbitals, made orthogonal by Löwdin's method, and our own script averages over energy, so counts and shares are approximate.", "A shell's centre is the mean energy of the middle 80% of its filled states, over all its element's atoms, and its marks are the means around their 10% and 90% points. Its count includes its share of the bonds, so a formally empty shell has one too.", "In our tests against measurement (in arXiv:1505.05245 and arXiv:2007.11150), r²SCAN put the d states of Zn and Cd 1.6 to 3.2 eV too high.", "Energies are from the Fermi level, and states are counted down to −17 eV. A shell may have gaps between its marks, so its centre is a mean and needn't be a level. Weight in a distant band can pull a mark far out, and the centre too.", "Densities of states are of both spins, and are converged to about 5%, except beside narrow peaks and in dips. Those at the Fermi level are averaged over about 0.1 eV, so beside a steep edge they take in its tail.", "The rest of the states lies in shells that aren't named, such as most elements' outer s, or in no orbital, as between the atoms. Most metals' empty p shells aren't projected on, so their neighbours' counts and shares take in part of that weight.", "The empty d shell of Sr is projected on for the shares, and not for the counts.", "The d shell of Sr is wide enough to take in part of the neighbours' states, so its weight at the Fermi level can be too high."], "values": {"filled_shells": {"Zn 3d": {"electrons_per_atom": 9.9, "centre_eV": -7.74, "lower_mark_eV": -8.0, "upper_mark_eV": -7.5}, "Al 3p": {"electrons_per_atom": 2.4, "centre_eV": -3.76, "lower_mark_eV": -8.1, "upper_mark_eV": -0.8}}, "states_at_the_fermi_level_per_eV_per_atom": 0.29, "mean_states_per_eV_per_atom_in_ranges_from_the_fermi_level": {"−1.5 to 0 eV": 0.33, "−0.3 to 0 eV": 0.31, "0 to 0.3 eV": 0.32, "0 to 1.5 eV": 0.4}, "shares_at_the_fermi_level_percent": {"Al 3p": 48, "Sr 4d": 15, "Zn 3d": 1, "the rest": 37}, "states_at_the_fermi_level_per_eV_per_atom_of_its_element": {"Sr 4d": 0.3, "Zn 3d": 0.008, "Al 3p": 0.25}}, "structure": {"cell": {"a": 4.142, "b": 15.192, "c": 4.263}, "sites": [["Sr", "2a", 0, 0, 0], ["Zn", "4j", 0, 0.4155, 0.5], ["Al", "4i", 0, 0.312, 0], ["Al", "4j", 0, 0.187, 0.5]], "relaxed_in": "r²SCAN", "starting_structure": "a calculated one from the Alexandria database"}, "ground_state": {"method": "r²SCAN", "program": "our DFT code", "energy_above_hull_meV_per_atom": 43, "magnetic_order": "none"}, "notes_on_the_results": {"notes": ["Within 1.5 eV of the Fermi level the density of states, per eV and atom and averaged over about 0.1 eV, is highest (0.55) at +1.10 eV. Within 1.5 eV of the Fermi level it is lowest (0.29) at −0.05 eV."]}, "run_times": {"this_property": ["Our DFT code, r²SCAN single point with density of states, 2 runs (7 atoms, 648 k-points, 4,624-point k-mesh for the density of states): 17 to 19 s each on 16 vCPUs (AMD EPYC).", "Of these, the runs added for the analysis of the shells (methods run: r²SCAN) used 4.5 vCPU-minutes.", "Of these, the runs added for the analysis of the Fermi level (methods run: r²SCAN) used 5.1 vCPU-minutes.", "A calculation may also rest on runs that weren't added for it."]}}